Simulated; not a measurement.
{"formula": "La2AuAl", "space_group": "P2_1/m", "property": "Mössbauer parameters", "of": {"nucleus": "197Au"}, "method": {"name": "r²SCAN", "program": "dft", "known_error": "Those of linear gold(I) were 11 to 38% too small, and those of square-planar gold(III) up to 1.9 mm/s off, most of all where the measured one is near zero."}, "notes": ["Spin–orbit coupling is left out, which can move the gradients at and beside Au. In our tests it moved some heavy elements' by next to nothing, and Bi's in Bi₂Se₃ by over half.", "The line was fitted to shifts from −1.47 to +2.45 mm/s, so one outside that range may be further off."], "values": {"sites": {"Au": {"isomer_shift_mm_per_s": null, "quadrupole_splitting_mm_per_s": 3.71, "Vzz_1e21_V_per_m2": 31.9, "asymmetry": 0.77, "Vzz_axis": "at 62° to its shortest bond (to Al)"}}}, "structure": {"cell": {"a": 5.779, "b": 4.532, "c": 8.87, "beta": 100.17}, "sites": [["La", "2e", 0.2156, 0.25, 0.4318], ["La", "2e", 0.7236, 0.25, 0.9201], ["Au", "2e", 0.1653, 0.25, 0.7893], ["Al", "2e", 0.6676, 0.25, 0.2773]], "relaxed_in": "r²SCAN", "starting_structure": "a calculated one from the Alexandria database"}, "ground_state": {"method": "r²SCAN", "program": "dft", "energy_above_hull_meV_per_atom": 67, "magnetic_order": "none"}, "notes_on_the_results": {"notes": ["The parameters are for atoms at rest. Velocities are for the γ ray of 77.3 keV. The splitting has the sign of eQVzz, for the ground level's tabulated quadrupole moment Q of +547 mb (Stone, IAEA, INDC(NDS)-0833, 2021).", "At Au the isomer shift comes out as +6.24 mm/s.", "By Löwdin's projections in the DFT code, Au's d orbitals hold 9.53 electrons, and dxy + dx²−y² − (dxz + dyz)/2 − dz² is +0.02, with z along the axis of Vzz. These counts move charge from anions to cations, so they compare only between sites with like neighbours, and to about 0.03 electron. A positive imbalance makes Vzz more positive, but uneven p orbitals, which aren't counted, often outweigh it.", "The isomer shift is against a source in Pt, from the density at the nucleus by a straight line that is fitted to the measured shifts of 12 sites. It misses those by nearly a fifth of their range, so the shift isn't given as a value."]}, "run_times": {"this_property": ["r²SCAN single point with electric field gradients (8 atoms, 1,728 k-points): 74 s on 16 vCPUs (Intel Xeon).", "r²SCAN single point with electric field gradients on a coarser k-mesh as a check (8 atoms, 840 k-points): 86 s on 4 vCPUs (Intel Xeon).", "r²SCAN single point (8 atoms, 432 k-points): 14 s on 16 vCPUs (Intel Xeon).", "Together these used 29 vCPU-minutes."]}}